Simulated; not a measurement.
{"formula": "C14H10N2O4PtS4", "space_group": "P-1", "property": "electric field gradients and quadrupole couplings", "method": {"name": "r²SCAN+rVV10", "program": "dft", "known_error": "In our tests on 74 crystals, 83 quadrupole couplings of various elements lay typically 10% from the measured ones, and within 25% four times in five, though small ones can be far off."}, "notes": ["The gradients are for atoms at rest. Vzz is the tensor's principal value of largest size. A coupling is the size of eQVzz/h, for the isotope's tabulated quadrupole moment Q (Stone, IAEA, INDC(NDS)-0833, 2021). A site's number counts its element's sites in the structure's order.", "Spin–orbit coupling is left out, which can move the gradients at and beside Pt. In our tests it moved some heavy elements' by next to nothing, and Bi's in Bi₂Se₃ by over half.", "Our tests had no ²H, and no ¹⁴N in a molecule. Where water or a CH₃, NH₃ or NH₄ group turns, a measured coupling is an average, and can be far smaller."], "caution": "Some of these results are doubtful; see the notes after them.", "structure": {"cell": {"a": 7.104, "b": 8.093, "c": 8.235, "alpha": 83.3, "beta": 68.8, "gamma": 63.22}, "sites": [["N", "2i", 0.0165, 0.6821, 0.3689], ["H", "2i", 0.1005, 0.4803, 0.7004], ["H", "2i", 0.1351, 0.2507, 0.5285], ["H", "2i", 0.1444, 0.8409, 0.4304], ["H", "2i", 0.2415, 0.3768, 0.037], ["H", "2i", 0.4942, 0.7161, 0.1769], ["Pt", "1a", 0, 0, 0], ["C", "2i", 0.0386, 0.555, 0.2638], ["C", "2i", 0.1766, 0.7376, 0.339], ["C", "2i", 0.2294, 0.4791, 0.1188], ["C", "2i", 0.371, 0.6656, 0.1957], ["C", "2i", 0.3996, 0.5362, 0.0797], ["C", "2i", 0.4306, 0.7896, 0.6525], ["C", "2i", 0.4895, 0.9253, 0.7167], ["O", "2i", 0.3267, 0.0751, 0.3659], ["O", "2i", 0.4287, 0.314, 0.475], ["S", "2i", 0.1704, 0.7919, 0.7632], ["S", "2i", 0.3008, 0.0675, 0.8993]], "relaxed_in": "r²SCAN+rVV10", "starting_structure": "a measured one from the Crystallography Open Database"}, "values": {"sites": {"N": {"Vzz_1e21_V_per_m2": 1.96, "asymmetry": 0.63, "Vzz_axis": "at 88° to the line to its nearest atom, an H", "isotope": "14N", "quadrupole_coupling_size_MHz": 0.969, "highest_NQR_line_MHz": 0.879}, "H1": {"Vzz_1e21_V_per_m2": 2.73, "asymmetry": 0.06, "isotope": "2H", "quadrupole_coupling_size_MHz": 0.189, "highest_NQR_line_MHz": 0.144}, "H2": {"Vzz_1e21_V_per_m2": 2.33, "asymmetry": 0.1, "isotope": "2H", "quadrupole_coupling_size_MHz": 0.161, "highest_NQR_line_MHz": 0.125}, "H3": {"Vzz_1e21_V_per_m2": 2.79, "asymmetry": 0.07, "isotope": "2H", "quadrupole_coupling_size_MHz": 0.193, "highest_NQR_line_MHz": 0.148}, "H4": {"Vzz_1e21_V_per_m2": 2.81, "asymmetry": 0.08, "isotope": "2H", "quadrupole_coupling_size_MHz": 0.194, "highest_NQR_line_MHz": 0.15}, "H5": {"Vzz_1e21_V_per_m2": 2.82, "asymmetry": 0.08, "isotope": "2H", "quadrupole_coupling_size_MHz": 0.195, "highest_NQR_line_MHz": 0.15}, "Pt": {"Vzz_1e21_V_per_m2": null}, "C1": {"Vzz_1e21_V_per_m2": -3.51, "asymmetry": 0.8}, "C2": {"Vzz_1e21_V_per_m2": -3.53, "asymmetry": 0.9}, "C3": {"Vzz_1e21_V_per_m2": 2.96, "asymmetry": 0.18}, "C4": {"Vzz_1e21_V_per_m2": 3.2, "asymmetry": 0.22}, "C5": {"Vzz_1e21_V_per_m2": 3.54, "asymmetry": 0.32}, "C6": {"Vzz_1e21_V_per_m2": 3.4, "asymmetry": 0.29}, "C7": {"Vzz_1e21_V_per_m2": 3.38, "asymmetry": 0.23}, "O1": {"Vzz_1e21_V_per_m2": -13.6, "asymmetry": 0.19, "isotope": "17O", "quadrupole_coupling_size_MHz": 8.44, "highest_NQR_line_MHz": 2.52}, "O2": {"Vzz_1e21_V_per_m2": -14.7, "asymmetry": 0.01, "isotope": "17O", "quadrupole_coupling_size_MHz": 9.1, "highest_NQR_line_MHz": 2.73}, "S1": {"Vzz_1e21_V_per_m2": 13.8, "asymmetry": 0.3, "isotope": "33S", "quadrupole_coupling_size_MHz": 23.2, "highest_NQR_line_MHz": 11.8}, "S2": {"Vzz_1e21_V_per_m2": 13.1, "asymmetry": 0.1, "isotope": "33S", "quadrupole_coupling_size_MHz": 22.0, "highest_NQR_line_MHz": 11.0}}}, "ground_state": {"method": "r²SCAN+rVV10", "program": "dft", "energy_above_hull_meV_per_atom": 223, "magnetic_order": "none"}, "notes_on_the_results": {"notes": ["In 10²¹ V/m², Vzz comes out as +15.2 (asymmetry 0.29) at Pt. That isn't given as a value, since it's what is left of large parts that cancel, on which our codes have disagreed.", "By Löwdin's projections, N's p orbital along the axis of Vzz holds 1.19 electrons, and the two across it 1.35 each on average. These counts move charge from anions to cations, so they compare only between sites with like neighbours, and to about 0.03 electron. In our tests an imbalance of under 0.2 electron followed the gradient poorly.", "Where the asymmetry is near 1, Vzz's sign and axis say little.", "The remaining notes are on the crystal's structure and ground state.", "In our tests on crystals of molecules, so narrow a gap in r²SCAN+rVV10 was typically 25 to 40% narrower than HSE06's."]}, "run_times": {"this_property": ["r²SCAN+rVV10 single point with electric field gradients (35 atoms, 120 k-points): 25 s on 16 vCPUs (AMD EPYC).", "r²SCAN+rVV10 single point (35 atoms, 120 k-points): 29 s on 16 vCPUs (AMD EPYC).", "Together these used 14 vCPU-minutes."]}}